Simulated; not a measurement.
{"material": "amorphous Al₅₁Hf₄₉ oxide", "family": "amorphous high-κ oxides", "design": {"base": "Al", "second": "Hf", "second_percent": 49, "third": null, "third_percent": 0, "fourth": null, "fourth_percent": 0, "nitrogen": 0}, "nominal_atomic_percent": {"Al": 18.58, "Hf": 17.85, "O": 63.57}, "method": "The learned potential PET-MAD-S 1.6 cooled 6 melts of about 97 atoms (starting temperature 3900 to 4400 K) at 86 to 97 K/ps, with its pressure corrected to DFT's, to 45% of their starting temperature, and then to 300 K in a few ps. r²SCAN+rVV10 then relaxed each glass's atoms and volume at 0 K. Springs kept the hot anions from pairing. So fast a quench leaves more disorder than a real glass has, and the composition may really crystallise or unmix. VASP then calculated the cells in r²SCAN+rVV10 at one k-point, without spin. A learned potential proposes how the ions follow a strain or a field, and directions in which it slides are pinned. That can leave one cell's modulus a fifth too high. The moduli are Voigt's averages, an upper bound. Neighbours are counted within 1.32 times the cation's usual distance to its three nearest anions, and their means are over the cations. The mean bond length averages each kind of bond's median. The formation energy is from the elements' crystals and molecules, with no correction. The electrons' responses are plain r²SCAN's. The spectrum is of independent electrons on a finer mesh, with the empty bands raised by HSE06's shift. Tauc's line is fitted where α is 30,000 to 200,000 per cm, and no gap is given where it ends well below the cells' lowest transitions. The index is at 633 nm, from ε∞ in a finite field, with that spectrum's dispersion.", "check_against_measurements": {"summary": "Against measurements on dense films and bulk glasses of oxides and oxynitrides, this method's mean error, and its root-mean-square error in a change, were: density 1% low and 5% (45 cases); Young's modulus 18% low and 21% (29 cases); index 1% high and 3% (34 cases); dielectric constant κ 3% low and 37% (76 cases); Tauc gap 13% low and 23% (31 cases, and 1 with no value). Over amorphous materials of all sorts, they were 1% high and 2% for 50 bond lengths, and 1% high and 13% for 53 coordination numbers. No formation energy or thermal conductivity was compared.", "properties": {"density": {"bar": "met", "least_change_taken_as_resolved": "12%"}, "Young's modulus": {"bar": "missed, with an error in a change of 21% (23% among films), against a bar of 11% and 64% for predicting no change", "least_change_taken_as_resolved": "26%"}, "refractive index": {"bar": "missed, with an error in a change of 4.1% among films, against a bar of 3.5% and 19% for predicting no change", "least_change_taken_as_resolved": "7%"}, "dielectric constant κ": {"bar": "missed, with an error in a change of 37% (45% among films), against a bar of 15% and 90% for predicting no change", "least_change_taken_as_resolved": "57%"}, "Tauc gap": {"bar": "missed, with an error in a change of 23%, against a bar of 9% and 39% for predicting no change", "least_change_taken_as_resolved": "26%"}, "mean bond length": {"bar": "missed, with an error in a change of 2.7% among films, against a bar of 2% and 22% for predicting no change", "least_change_taken_as_resolved": "4%"}, "mean coordination number": {"bar": "missed, with an error in a change of 13% (15% among films), against a bar of 10% and 69% for predicting no change", "least_change_taken_as_resolved": "17%"}}}, "density_g_per_cm3": {"mean": 6.792, "standard_error": 0.055, "cells": 6}, "youngs_modulus_gpa": {"mean": 157.935, "standard_error": 3.239, "cells": 6}, "refractive_index": {"mean": 1.91, "standard_error": 0.009, "cells": 4}, "static_dielectric_constant": {"mean": 13.816, "standard_error": 0.386, "cells": 4}, "tauc_gap_ev": {"mean": 5.639, "standard_error": 0.047, "cells": 4}, "mean_coordination": {"mean": 5.519, "standard_error": 0.037, "cells": 6}, "mean_bond_length_angstrom": {"mean": 1.979, "standard_error": 0.005, "cells": 6}, "formation_energy_ev_per_atom": {"mean": -3.484, "standard_error": 0.005, "cells": 6}, "neighbours": {"Al": {"O": {"number": 4.657, "median_distance_angstrom": 1.809}}, "Hf": {"O": {"number": 6.413, "median_distance_angstrom": 2.108}}, "O": {"Al": {"number": 1.359, "median_distance_angstrom": 1.809}, "Hf": {"number": 1.803, "median_distance_angstrom": 2.108}}}, "spectrum": {"note": "Near and below the gap it includes the defect states that so fast a quench leaves.", "photon_energy_ev": [4.6, 5.1, 5.6, 6.1, 6.6, 7.1, 7.6, 8.1, 8.6], "epsilon_2": [0.0, 0.001, 0.029, 0.197, 0.707, 1.557, 2.534, 3.392, 3.715]}, "notes_on_the_results": {"remarks": ["HSE06's highest filled and lowest empty levels at Γ, which may be a defect's, lie 5.45, 5.22, 5.32, 5.64 eV apart in the cells. It puts the six levels on each side of the gap 1.14 eV further apart, on average, than r²SCAN does.", "Tauc's line is fitted to the cells' mean r²SCAN spectrum of independent electrons, raised by that much, where α is 30,000 to 200,000 cm⁻¹. α first reaches 10,000 cm⁻¹ at 5.85 eV and 100,000 cm⁻¹ at 6.60 eV.", "The cells' own indices are 1.903, 1.936, 1.905, 1.897, and those cells' mean density is 6.792 g/cm³."]}, "run_times": ["melt and quench on the learned potential PET-MAD-S 1.6 (with VASP's single points, to correct its pressure), 4 runs (96 to 99 atoms): 5,983 to 6,423 s each on 4 vCPUs (AMD EPYC).", "r²SCAN+rVV10 relaxation in VASP, 6 runs (96 to 99 atoms): 186 to 414 s each on 16 vCPUs (AMD EPYC, Intel Xeon).", "r²SCAN response to a field in VASP, 4 runs (96 to 99 atoms): 713 to 1,411 s each on 16 vCPUs (AMD EPYC, Intel Xeon).", "r²SCAN+rVV10 force constants in VASP, 4 runs (96 to 99 atoms): 509 to 709 s each on 16 vCPUs (AMD EPYC, Intel Xeon).", "r²SCAN+rVV10 elastic constants in VASP, 6 runs (96 to 99 atoms): 682 to 1,381 s each on 16 vCPUs (AMD EPYC, Intel Xeon).", "HSE06 levels in VASP, 4 runs (96 to 99 atoms): 112 to 274 s each on 16 vCPUs (AMD EPYC, Intel Xeon).", "r²SCAN optical spectrum in VASP, 4 runs (96 to 99 atoms): 355 to 711 s each on 16 vCPUs (AMD EPYC, Intel Xeon).", "melt and quench on the learned potential PET-MAD-S 1.6, 2 runs (96 atoms): 3,528 to 3,591 s each on 4 vCPUs (Intel Xeon)."]}